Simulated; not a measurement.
{"formula": "Cs2Ce2TeS3", "space_group": "P3m1", "property": "Bader charges", "method": {"name": "r²SCAN+rVV10, with Bader's analysis of the density", "program": "our DFT code", "known_error": "In our tests on over 100 crystals, our DFT code's and VASP's mean charges of an element differed by 0.01 e in the median, and by about 0.3 e at most, in perchlorates, where our DFT code's match a calculation with all the electrons."}, "notes": ["Sites are numbered by element in the order of the structure's list, and are given only where an element's atoms differ by 0.05 e or more.", "A Bader charge is not an oxidation state: in a salt it's usually smaller, and in an alloy it also counts how the atoms share the space.", "Our own script averages the atoms' charges, and gives any maximum of the density on a bond between two like atoms of a non-metal or metalloid to those atoms.", "The values leave out spin–orbit coupling.", "The remaining notes are on the crystal's structure and ground state.", "r²SCAN leaves the 4f electron of trivalent Ce at the Fermi level, which can make an insulator a metal. A partly filled 4f shell has several states in r²SCAN, and a calculation can end in one that is up to 0.1 eV per atom above the lowest.", "Beside the open 4f shell of trivalent Ce, Eu or Yb, the gap in r²SCAN+rVV10 usually opens at the 4f levels, and was 4 to 8 times too narrow in our tests on five oxides.", "With spin–orbit coupling a gap in r²SCAN+rVV10 is usually too narrow, so it needn't be nearer the real one than the gap without.", "r²SCAN+rVV10 can choose the wrong magnetic order, or give one to a crystal that really has none."], "caution": "The crystal's structure or ground state is in some doubt; see the notes after the results.", "values": {"mean_charges_e": {"Cs": 0.77, "Ce": 1.84, "Te": -1.19, "S": -1.35}, "charges_of_unlike_sites_e": {"Ce1": 1.9, "Ce2": 1.78}, "mean_basin_volumes_Å3": {"Cs": 38.2, "Ce": 21.5, "Te": 46.0, "S": 34.8}}, "structure": {"cell": {"a": 4.345, "c": 16.504}, "sites": [["Cs", "1a", 0, 0, 0], ["Cs", "1b", "1/3", "2/3", 0.4781], ["Ce", "1c", "2/3", "1/3", 0.2387], ["Ce", "1c", "2/3", "1/3", 0.7617], ["Te", "1a", 0, 0, 0.6447], ["S", "1a", 0, 0, 0.327], ["S", "1b", "1/3", "2/3", 0.1494], ["S", "1b", "1/3", "2/3", 0.8484]], "relaxed_in": "r²SCAN+rVV10", "starting_structure": "a calculated one from the Open Quantum Materials Database"}, "ground_state": {"method": "r²SCAN+rVV10", "program": "our DFT code", "energy_above_hull_meV_per_atom": 20, "magnetic_order": "ferromagnetic", "kind_of_order_is_decided_in_this_method": false}, "notes_on_the_results": {"notes": ["The remaining notes are on the crystal's structure and ground state.", "The magnetic order is undecided, since the lowest states are too close to rank with confidence.", "The gap depends on the order: in r²SCAN+rVV10 and on the same k-points, another state, with opposed spins and no net moment, has a gap that is 0.08 eV wider."]}, "run_times": {"this_property": ["Our DFT code, r²SCAN+rVV10 single point with Bader charges (8 atoms, 288 k-points, spin-polarised): 35 s on 16 vCPUs (AMD EPYC)."]}}